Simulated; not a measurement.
{"formula": "ZnGa3Al3", "space_group": "P6_3/m", "property": "plasma frequency and Fermi velocity", "method": {"name": "r²SCAN", "program": "The DFT code and BoltzTraP2 26.3.1", "known_error": "In our tests on 28 metals, its plasma frequencies missed the measured ones by 13% in the median and were mostly too high, most of all in the magnets Fe and FeSn, at 1.7 and 2.6 times the measured."}, "notes": ["BoltzTraP2 interpolated the bands from 5656 irreducible k-points. The sums over the Fermi surface are at 300 K, without spin–orbit coupling. The plasma frequency is Drude's, unscreened. All electrons are taken to have one mean free path λ, which isn't calculated. Correlations that make electrons heavier are left out."], "structure": {"cell": {"a": 7.456, "c": 4.816}, "sites": [["Zn", "2c", "1/3", "2/3", 0.25], ["Ga", "6h", 0.0485, 0.2454, 0.25], ["Al", "6h", 0.4775, 0.3827, 0.25]], "relaxed_in": "r²SCAN", "starting_structure": "a calculated one from the Alexandria database"}, "values": {"plasma_frequency_eV": 10.18, "rms_fermi_velocity_1e5_m_per_s": 13.2, "resistivity_times_mean_free_path_1e-16_ohm_m2": 6.58, "lowest_plasma_frequency_eV": 10.13, "highest_plasma_frequency_eV": 10.26, "resistivity_times_mean_free_path_along_best_axis_1e-16_ohm_m2": 6.42, "resistivity_times_mean_free_path_along_worst_axis_1e-16_ohm_m2": 6.66}, "ground_state": {"method": "r²SCAN", "program": "dft", "energy_above_hull_meV_per_atom": 137, "magnetic_order": "none"}, "notes_on_the_results": {"notes": ["The plasma frequency is 10.13 eV in the ab plane and 10.26 along c, with a root mean square of 10.18. On their own k-mesh, these sums have 0.37 states per eV and atom at the Fermi level.", "The resistivity times λ is 6.66 × 10⁻¹⁶ Ω m² in the ab plane and 6.42 along c, with a harmonic mean of 6.58."]}, "run_times": {"this_property": ["r²SCAN single point with band energies, 15 runs (14 atoms, 216 k-points): from 7 s (bands at 54 k-points) to 45 s (bands at 1,414 k-points) on 16 vCPUs, summing to 5.2 min.", "BoltzTraP2, band interpolation and Boltzmann transport, 5 runs (14 atoms, 13 bands): from 24 s (260 irreducible k-points) to 47 s (2,000 irreducible k-points) on 4 vCPUs, summing to 2.6 min.", "BoltzTraP2, band interpolation and Boltzmann transport (14 atoms, 13 bands, 5,656 irreducible k-points): 2.5 min on 32 vCPUs (Intel Xeon).", "Together these used 2.9 vCPU-hours."]}}